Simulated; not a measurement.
{"formula": "Ga2SbAs", "space_group": "P-4m2", "property": "large polarons", "method": {"name": "r²SCAN+rVV10, by Fröhlich's model and Feynman's solution of it, from the band masses, the Born charges and the vibrations at Γ, with the response to a field in r²SCAN", "program": "dft", "known_error": "In our tests on six simple semiconductors and halides, the electrons' coupling lay within 20% of the value that follows from measurements in five (listed by Devreese, arXiv:cond-mat/0004497) and was half of it in CuCl (whose measured phonon we took from memory), and holes, edges of d or f bands and compounds of Pb, Bi or Po weren't tested."}, "notes": ["Spin–orbit coupling is left out. Where an edge is made of the levels of Sb or As, other than s levels, it can change that carrier's mass severalfold, and the other values change with the mass.", "Masses are in electron masses, at the polar phonons' energy from each band edge, and α is the Fröhlich coupling. The model leaves out short-range forces, which can trap a carrier whatever its α.", "The remaining notes are on the crystal's structure and ground state.", "The ground state's two gaps alone don't show whether spin–orbit coupling has inverted the bands.", "With spin–orbit coupling a gap in r²SCAN+rVV10 is usually too narrow, unless the bands are inverted, so it needn't be nearer the real one than the gap without."], "caution": "Some of these results are doubtful; see the notes after them.", "values": {"electron_frohlich_coupling": 0.027, "electron_polaron_binding_meV": 0.83, "electron_polaron_mass_m_e": 0.034, "hole_frohlich_coupling": 0.074, "hole_polaron_binding_meV": 2.3, "hole_polaron_mass_m_e": 0.25, "mean_longitudinal_polar_phonon_meV": 31}, "structure": {"cell": {"a": 4.157, "c": 5.88}, "sites": [["Ga", "2g", 0, 0.5, 0.2672], ["Sb", "1a", 0, 0, 0], ["As", "1c", 0.5, 0.5, 0.5]], "relaxed_in": "r²SCAN+rVV10", "starting_structure": "an ordered model of a disordered alloy, made by putting other elements into a structure from the Materials Project or the Crystallography Open Database and relaxing it with the learned potential PET-OMat"}, "ground_state": {"method": "r²SCAN+rVV10", "program": "dft", "energy_above_hull_meV_per_atom": 35, "magnetic_order": "none"}, "notes_on_the_results": {"notes": ["ε∞ is 14.24 and ε₀ is 15.9, and 1/ε∞ − 1/ε₀, as a mean over directions, is 0.00733. The longitudinal polar modes that screen most lie at about 32 meV.", "Electrons, at Γ: the conductivity mass is 0.034, and α uses ⟨√m⟩² = 0.030. Summed over the polar modes, α is 0.03, and with a mean phonon of 31 meV the length √(ħ/2mω) is 63.4 Å. The polaron is bound by 0.83 meV, and its mass is 0.034. Another valley at R, 0.12 eV further from the gap, is left out.", "Holes, at Γ: the conductivity mass is 0.25, and α uses ⟨√m⟩² = 0.24, over 2 bands. Summed over the polar modes, α is 0.07, and with a mean phonon of 31 meV the length √(ħ/2mω) is 22.8 Å. The polaron is bound by 2.3 meV, and its mass is 0.25. With the band's anisotropy, the coupling adds to the polaron's mass, to first order, as α = 0.09 would in a round band. By direction and band, the masses run from about 0.025 to 2.1 or more, so one mass stands for them only roughly.", "Each band within 0.12 eV of an edge is calculated out to 0.4 Å⁻¹ from it, and interpolated smoothly between the calculated directions. The conductivity mass is from the carriers' mean squared speed in those bands, by Boltzmann's weights. Their kT is set to two fifths of the phonons' energy, so that a parabolic band's current would be carried at that energy.", "For the coupling and the range of masses, a band is taken as a parabola in each direction, which understates α and the polaron's mass where it flattens further out. Where it doesn't reach the phonons' energy, the parabola is fitted where it comes nearest to that, and is rough. In the coupling, a split-off band counts by its Boltzmann factor at 300 K, or is left out if it's over 0.04 eV away and flat in some direction. A polaron's mass is the conductivity mass times the factor that Feynman's whole solution gives for the ellipsoid that best fits its band.", "With so narrow a calculated gap, ε∞ and a light band's mass can be far off, and the polarons' values with them.", "Spin–orbit coupling more than halves the gap in r²SCAN+rVV10, so these values, which leave it out, may be far off.", "The remaining notes are on the crystal's structure and ground state.", "In r²SCAN+rVV10, a gap as narrow as this crystal's is often half the real one, or less."]}, "run_times": {"this_property": ["r²SCAN+rVV10 finite-difference Γ-point phonons with their ground state (4 atoms, 392 k-points): 18 s on 16 vCPUs (AMD EPYC).", "r²SCAN DFPT permittivity and Born charges with their ground state (4 atoms, 392 k-points, 4,400-point k-mesh for the density and further k-points of its own for the field's response): 1.7 min on 4 vCPUs (AMD EPYC).", "r²SCAN+rVV10 single point with band energies, 4 runs (4 atoms, 216 k-points): from 7 s (bands at 14 k-points) to 9 s (bands at 49 k-points) on 4 vCPUs (AMD EPYC), summing to 32 s.", "Together these used 14 vCPU-minutes."]}}